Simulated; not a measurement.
{"formula": "Ca2RhIrZn", "space_group": "Imm2", "property": "Bader charges", "method": {"name": "r²SCAN, with Bader's analysis of the density", "program": "our DFT code", "known_error": "In our tests on over 100 crystals, our DFT code's and VASP's mean charges of an element differed by 0.01 e in the median, and by about 0.3 e at most, in perchlorates, where our DFT code's match a calculation with all the electrons."}, "notes": ["A Bader charge is not an oxidation state: in a salt it's usually smaller, and in an alloy it also counts how the atoms share the space.", "Our own script averages the atoms' charges, and gives any maximum of the density on a bond between two like atoms of a non-metal or metalloid to those atoms.", "Electrons between the atoms, as in an electride, count as an atom's unless the density has a maximum there.", "The values leave out spin–orbit coupling.", "The remaining notes are on the crystal's structure and ground state.", "The magnetic orders were compared without spin–orbit coupling, which is strong on Rh, and can change which is lowest."], "caution": "The crystal's structure or ground state is in some doubt; see the notes after the results.", "structure": {"cell": {"a": 4.246, "b": 8.829, "c": 5.417}, "sites": [["Ca", "4d", 0, 0.3014, 0], ["Rh", "2a", 0, 0, 0.2654], ["Ir", "2a", 0, 0, 0.7375], ["Zn", "2b", 0, 0.5, 0.4977]], "relaxed_in": "r²SCAN", "starting_structure": "a calculated one from the Open Quantum Materials Database"}, "values": {"mean_charges_e": {"Ca": 1.34, "Rh": -1.14, "Ir": -1.51, "Zn": -0.03}, "mean_basin_volumes_Å3": {"Ca": 13.9, "Rh": 26.1, "Ir": 29.3, "Zn": 18.4}}, "ground_state": {"method": "r²SCAN", "program": "our DFT code", "energy_above_hull_meV_per_atom": 24, "magnetic_order": "ferromagnetic", "kind_of_order_is_decided_in_this_method": false}, "notes_on_the_results": {"notes": ["The remaining notes are on the crystal's structure and ground state.", "The magnetic order is undecided, since the lowest states are too close to rank with confidence. DFT often gives a metal weak moments that the real one lacks, so this one's may not be real.", "Spin–orbit coupling takes the ground state's density of states at the Fermi level from 0.47 to 0.60 per eV per atom.", "Spin–orbit coupling takes the ground state's largest spin moment from 0.31 to 0.11 μB."]}, "run_times": {"this_property": ["Our DFT code, r²SCAN single point with Bader charges (5 atoms, 864 k-points, spin-polarised): 1.7 min on 4 vCPUs (AMD EPYC)."]}}